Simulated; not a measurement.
{"formula": "CaV4O10", "space_group": "Pmm2", "property": "Bader charges", "method": {"name": "r²SCAN+U (U = 1 eV on V), with Bader's analysis of the density", "program": "our DFT code", "known_error": "In our tests on over 100 crystals, our DFT code's and VASP's mean charges of an element differed by 0.01 e in the median, and by about 0.3 e at most, in perchlorates, where our DFT code's match a calculation with all the electrons."}, "notes": ["Sites are numbered by element in the order of the structure's list, and are given only where an element's atoms differ by 0.05 e or more.", "A Bader charge is not an oxidation state: in a salt it's usually smaller, and in an alloy it also counts how the atoms share the space.", "Our own script averages the atoms' charges, and gives any maximum of the density on a bond between two like atoms of a non-metal or metalloid to those atoms.", "The remaining notes are on the crystal's structure and ground state.", "r²SCAN+U can choose the wrong magnetic order, or give one to a crystal that really has none.", "A U can give moments to a compound with one d electron that really has none, as it does the metal SrVO₃, and VO₂, whose ions really pair.", "With a U, an order of the d orbitals can distort a crystal far more than it really does."], "caution": "The crystal's structure or ground state is in some doubt; see the notes after the results.", "structure": {"cell": {"a": 3.578, "b": 11.288, "c": 4.811}, "sites": [["Ca", "1a", 0, 0, 0], ["V", "2g", 0, 0.3491, 0.2209], ["V", "2h", 0.5, 0.1553, 0.4619], ["O", "1b", 0, 0.5, 0.3258], ["O", "1c", 0.5, 0, 0.31], ["O", "2g", 0, 0.1768, 0.3202], ["O", "2g", 0, 0.35, 0.8939], ["O", "2h", 0.5, 0.1276, 0.798], ["O", "2h", 0.5, 0.3217, 0.3333]], "relaxed_in": "r²SCAN+U (U = 1 eV on V)", "starting_structure": "a calculated one from the Alexandria database"}, "values": {"mean_charges_e": {"Ca": 1.64, "V": 2.23, "O": -1.06}, "charges_of_unlike_sites_e": {"V1": 2.32, "V2": 2.14, "O1": -0.99, "O2": -1.27, "O3": -1.23, "O4": -0.73, "O5": -1.05, "O6": -1.13}, "mean_basin_volumes_Å3": {"Ca": 11.7, "V": 7.4, "O": 14.9}}, "ground_state": {"method": "r²SCAN+U", "program": "our DFT code", "energy_above_hull_meV_per_atom": 39, "magnetic_order": "antiferromagnetic"}, "notes_on_the_results": {"notes": ["The remaining notes are on the crystal's structure and ground state.", "The crystal's relaxation began in space group Amm2 with 15 atoms in the primitive cell, and didn't keep that symmetry.", "Learned potentials relaxed some other structures of this formula and put them higher, and DFT didn't calculate them, so one may still be lower."]}, "run_times": {"this_property": ["Our DFT code, r²SCAN+U single point with Bader charges (30 atoms, 96 k-points, spin-polarised): 1.8 min on 16 vCPUs (AMD EPYC)."]}}